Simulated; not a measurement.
{"formula": "TiIr", "space_group": "P4/mmm", "property": "pair of antisites", "of": {"defect": "Ir and Ti on each other's sites", "charge": 0}, "method": {"name": "r²SCAN supercell, relaxed in a fixed cell", "program": "dft", "known_error": "It wasn't checked against measurement; in seven tests a larger cell changed it by up to 0.34 eV, and may change it by more where the two atoms aren't neighbours or leave their sites."}, "notes": ["The values leave out spin–orbit coupling.", "The remaining notes are on the crystal's structure and ground state.", "A real form can lie above another if it is made at high pressure or temperature. DFT can also misrank two forms, as r²SCAN puts rutile above anatase, and hcp Co above bcc."], "structure": {"cell": {"a": 2.925, "c": 3.475}, "sites": [["Ti", "1a", 0, 0, 0], ["Ir", "1d", 0.5, 0.5, 0.5]], "relaxed_in": "r²SCAN", "starting_structure": "a measured one from the Crystallography Open Database"}, "values": {"energy_to_exchange_two_nearby_atoms_eV": null}, "ground_state": {"method": "r²SCAN", "program": "dft", "energy_above_hull_meV_per_atom": 24, "magnetic_order": "none"}, "notes_on_the_results": {"notes": ["Its energy isn't settled. The crystal itself has a lower form, into which the defect lets it relax. With both atoms back on their own sites, the supercell of 48 atoms relaxes to 8 meV per atom under the crystal, or 0.37 eV in all. There Ir has moved furthest, by 0.20 Å, and to within 0.1 Å the space group is P-1. In a metal, so small a gain may come from the sampling of k-points. It changes the moments of atoms over 4.9 Å away by up to 0.6 μB, so either its own holes or electrons have settled far from it, or the whole supercell has turned magnetic. In a supercell of 48 atoms that repeats every 9.3 Å, the calculation gave 1.57 eV for the exchange of Ir–Ti (2.70 Å). The swap is set against the supercell relaxed without it, which lies 0.37 eV under the undistorted crystal. The cell's net moment changed by 0.85 μB. A lone swap's energy in this crystal may be very different, so nothing here counts as a value. A learned potential (PET-OMat) gave DFT its first guess.", "The remaining notes are on the crystal's structure and ground state.", "The crystal lies 24 meV per atom above another structure of this formula, one from OQMD in space group Cmmm."]}, "run_times": {"this_property": ["The learned potential PET-OMat, relaxations of a supercell with an antisite pair (48 atoms, 1 defect position): 23 s on 16 vCPUs (AMD EPYC).", "r²SCAN relaxation in a fixed cell, 3 runs (48 atoms, 3×3×3 k-mesh): from 2.0 min (8 steps) to 5.2 min (spin-polarised, 5 steps) on 16 vCPUs (AMD EPYC), summing to 9.4 min.", "r²SCAN single point, 2 runs (48 atoms): 4.1 min (210 k-points) and 7.0 min (3×3×3 k-mesh, spin-polarised) on 16 vCPUs (AMD EPYC).", "r²SCAN single point, 2 runs (2 atoms): 9 s (648 k-points) and 43 s (5,040 k-points) on 4 vCPUs (AMD EPYC).", "r²SCAN single point (48 atoms, 210 k-points, spin-polarised): 7.8 min on 32 vCPUs (AMD EPYC).", "Together these used 9.8 vCPU-hours.", "Its runs, timed or not, include those on the perfect crystal."]}}